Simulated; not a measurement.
{"formula": "CuPd2PtO6", "space_group": "Cmmm", "property": "Bader charges", "method": {"name": "r²SCAN+U (U = 3 eV on Cu), with Bader's analysis of the density", "program": "our DFT code", "known_error": "In our tests on over 100 crystals, our DFT code's and VASP's mean charges of an element differed by 0.01 e in the median, and by about 0.3 e at most, in perchlorates, where our DFT code's match a calculation with all the electrons."}, "notes": ["A Bader charge is not an oxidation state: in a salt it's usually smaller, and in an alloy it also counts how the atoms share the space.", "Our own script averages the atoms' charges, and gives any maximum of the density on a bond between two like atoms of a non-metal or metalloid to those atoms.", "Electrons between the atoms, as in an electride, count as an atom's unless the density has a maximum there.", "The values leave out spin–orbit coupling.", "The remaining notes are on the crystal's structure and ground state.", "r²SCAN+U can choose the wrong magnetic order, or give one to a crystal that really has none."], "caution": "The crystal's structure or ground state is in some doubt; see the notes after the results.", "values": {"mean_charges_e": {"Cu": 1.22, "Pd": 1.45, "Pt": 1.14, "O": -0.88}, "mean_basin_volumes_Å3": {"Cu": 9.8, "Pd": 11.5, "Pt": 16.1, "O": 10.2}}, "structure": {"cell": {"a": 7.21, "b": 9.933, "c": 3.08}, "sites": [["Cu", "2a", 0, 0, 0], ["Pd", "4f", 0.25, 0.25, 0.5], ["Pt", "2b", 0.5, 0, 0], ["O", "4j", 0, 0.1449, 0.5], ["O", "8p", 0.2037, 0.3727, 0]], "relaxed_in": "r²SCAN+U (U = 3 eV on Cu)", "starting_structure": "a calculated one from the Open Quantum Materials Database"}, "ground_state": {"method": "r²SCAN+U", "program": "our DFT code", "energy_above_hull_meV_per_atom": 31, "magnetic_order": "ferromagnetic", "kind_of_order_is_decided_in_this_method": false}, "notes_on_the_results": {"notes": ["The remaining notes are on the crystal's structure and ground state.", "The magnetic order is undecided, since the lowest states are too close to rank with confidence.", "The crystal comes out as a metal with its U, which suits insulators: a U favours moments, and an order of charges or orbitals that would open a gap can be missed."]}, "run_times": {"this_property": ["Our DFT code, r²SCAN+U single point with Bader charges (10 atoms, 768 k-points, spin-polarised): 21 s on 16 vCPUs (AMD EPYC)."]}}